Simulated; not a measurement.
{"formula": "AgRhO2", "space_group": "R-3m", "property": "core-level shift in X-ray photoemission", "of": {"line": "Ag 3d", "reference": "silver, in space group 225"}, "method": {"name": "r²SCAN without spin–orbit coupling, with a core electron taken out of one atom in a supercell of 64 atoms, and the valence electrons relaxed (ΔSCF). Our own script subtracts the reference crystal's result", "program": "VASP 6.6.1, with our DFT code and pydefect 0.10.1 for a charged supercell's images", "known_error": "In our tests on 16 lines of oxides with a gap, 11 shifts were 0.4 to 1.5 eV above the measured ones, by 1.1 on average, and the others, which were Ti's and those of the narrow-gap Bi₂O₂Se, were up to 0.8 below them."}, "notes": ["The hole leaves the supercell charged. The screening part includes a correction of +0.21 eV for its periodic images, with the electrons' permittivity of 10.2 to 10.5 that our DFT code gives in r²SCAN.", "Counted from the valence band's top, as the known error's measurements of such crystals are too, a shift tells as much of that top as of the atom's charge. Counted from the Fermi level, as most spectra are, the line would lie higher by up to that top's real distance from the conduction band. The top is r²SCAN's, whose error differs between kinds of state, so a small shift between two crystals with unlike tops may be the functional's.", "A positive shift is a higher binding energy than the reference's. The initial-state part is from the level's depth in the ground state, and the screening part is positive where the hole is screened less well than in the reference. Satellites, vibrations and surfaces are left out.", "The level's depth is from the crystal's own cell, and the screening part from two runs of the supercell with the same settings, with the hole and without. There the hole's atom is a species of its own, and the others may have softer PAW files.", "The reference was calculated at its measured structure.", "The remaining notes are on the crystal's structure and ground state.", "r²SCAN puts Cu's and Ag's filled d levels too high, so such a compound's gap is typically 0.8 to 1.5 eV too narrow, and can close."], "values": {"binding_energy_from_the_valence_band_top_eV": 367.89, "binding_energy_shift_eV": -0.41, "initial_state_part_eV": -0.81, "screening_part_eV": 0.4, "counted_from": "the valence band's top", "reference_counted_from": "the Fermi level"}, "structure": {"cell": {"a": 3.075, "c": 18.684}, "sites": [["Ag", "3a", 0, 0, 0], ["Rh", "3b", 0, 0, 0.5], ["O", "6c", 0, 0, 0.1126]], "relaxed_in": "r²SCAN", "starting_structure": "a calculated one from the Materials Project"}, "ground_state": {"method": "r²SCAN", "program": "our DFT code", "energy_above_hull_meV_per_atom": 0, "magnetic_order": "none"}, "run_times": {"this_property": ["Our DFT code, r²SCAN DFPT permittivity and Born charges with their ground state (4 atoms, 722 k-points, further k-points of its own for the field's response): 32 s on 4 vCPUs (AMD EPYC).", "pydefect, image-charge correction: 2 s on 4 vCPUs (AMD EPYC).", "Its runs, timed or not, include those on its reference."]}}